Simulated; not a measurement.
{"material": "Mg4Rh7As6", "space_group": "Im-3m (229)", "method": "Plane-wave PAW DFT in our DFT code, on a perfect, fully ordered crystal, which may really be disordered, or stable only at another pressure or temperature. The main method, r²SCAN, relaxed it at 0 K within its space group, and searched its primitive cell for a lower electronic or magnetic state. Its Fermi surface is in r²SCAN, PBEsol, LAK (the meta-GGA of Lebeda, Aschebrock and Kümmel), HSE06 and r²SCAN with spin–orbit coupling, all from that structure and any moments, with no further search. Spin–orbit coupling is left out unless it's named. The interpolated bands were cut into sheets at a row of energies, for a thermal mean at 295 K, and Chambers's formula was summed over the electrons' semiclassical orbits on them, without magnetic breakdown. Except in any section on phonons, the scattering isn't calculated. Every state is assumed to have either the same mean free path λ or the same relaxation time, whose size then cancels from the weak-field Hall coefficient. In r²SCAN, PBEsol, LAK, HSE06 and r²SCAN with spin–orbit coupling the sheets are the program's coarser ones, since the run with the usual ones failed. The Hall tensors for assumed scattering in r²SCAN, PBEsol, LAK, HSE06 and r²SCAN with spin–orbit coupling, at 295 K, and any bands' parts of them, come instead from further runs, in which our own code summed the weak-field limit of Chambers's formula over the sheets' triangles, with no orbits. Those sheets were cut at the usual accuracy.", "definitions": "The Hall tensor R is that of E = (R B) × J, and is negative for electrons. Its mean is a third of its trace. The Hall density is 1/|eR|, from that mean, and counts the carriers only for a single round pocket. ρλ is the resistivity times an equal path, and its mean is that of the mean conductivity. The Hall mobility is the size of the mean R over the mean resistivity, so in an anisotropic metal it mixes directions. It's left out where the anisotropy is extreme, or puts it above the mobility for every choice of axes. The ballistic conductance is per area of the named plane. x lies along a, y in the plane of a and b, and z at right angles to both.", "tests": "Our tests, as shares of a Hall tensor's largest component (or of 0.5e-10 m³/C, if that is more), for assumed scattering: in the main method, finer meshes and sheets moved about 4,000 metals' tensors at 0 K by a median 0.3%, about one in 100 by over 10%, and the worst by 56%. Our own sum over the triangles stands in for the orbits where the usual sheets failed, where ρλ differs over tenfold between directions, or where the tensors at 0 and 295 K lie very far apart. In PBEsol, VASP with BoltzTraP2 repeated 131 cells of up to 8 atoms within a median 2.5% for equal paths and 5% for equal times, though a tenth were over about 20% off, and the worst 73%. The finer settings moved the mean transverse magnetoresistance at 100 T nm by a median 0.3% of itself and up to 20%, where it's over 0.001%. HSE06's k-mesh is twice as coarse as the others', and neither it nor the phonons' meshes were tested.", "lab_check": "Our Hall coefficients missed their lab check, which was fixed beforehand for equal paths. In 15 nonmagnetic compounds at room temperature, two of them silicides and none an aluminide, the main method's differed from the measured ones by a median 59%, with one sign wrong, and 5 of 14 elements' signs were wrong too. For equal times the compounds' differed by 57%, with no sign wrong. With the phonons' own scattering they differed by 39%, with no sign wrong, in the 14 that gave a value. Most of the measurements are of films or were read off figures, and three doubtful ones were left out. Other studies of three of our worst misses, which we looked for only afterwards, differ from those used by up to tenfold and lie nearer to ours, so these figures may overstate our errors up to twofold.", "doubts": ["Some of these results are doubtful; see the notes after them."], "with_the_phonons'_scattering": "Its phonons weren't calculated, so its stability is unchecked too.", "Hall_coefficient_at_295_K_for_assumed_scattering_1e-10_m3_C": {"r²SCAN": {"equal_mean_free_paths": 1.99, "equal_relaxation_times": 3.86}, "PBEsol": {"equal_mean_free_paths": -1.35, "equal_relaxation_times": 2.02}, "LAK": {"equal_mean_free_paths": 4.62, "equal_relaxation_times": 6.67}, "HSE06": {"equal_mean_free_paths": 8.64, "equal_relaxation_times": 11.7}, "r²SCAN with spin–orbit coupling": {"equal_mean_free_paths": 4.72, "equal_relaxation_times": 5.57}}, "its_mean_for_equal_paths": {"sign": "The methods disagree on its sign.", "range_across_methods_1e-10_m3_C": 9.99, "as_percent_of_their_mean_size": 230.0, "equal_times_give_the_opposite_sign_in": ["PBEsol"]}, "from_that_mean": {"r²SCAN": {"sign": "as of holes", "Hall_density_1e22_per_cm3": 3.14, "Hall_density_per_atom": 0.487, "Hall_mobility_for_each_nm_of_path_cm2_V_s": 0.71}, "LAK": {"sign": "as of holes", "Hall_density_1e22_per_cm3": 1.35, "Hall_density_per_atom": 0.21, "Hall_mobility_for_each_nm_of_path_cm2_V_s": 1.63}, "HSE06": {"sign": "as of holes", "Hall_density_1e22_per_cm3": 0.723, "Hall_density_per_atom": 0.112, "Hall_mobility_for_each_nm_of_path_cm2_V_s": 2.88}, "r²SCAN with spin–orbit coupling": {"sign": "as of holes", "Hall_density_1e22_per_cm3": 1.32, "Hall_density_per_atom": 0.206, "Hall_mobility_for_each_nm_of_path_cm2_V_s": 1.62}}, "by_band_in_r²SCAN_for_equal_paths": {"about": "The bands near the Fermi level, upwards in energy, but for those with next to no part. Two that a screw axis sticks together on a face of the zone count as one.", "bands": [{"percent_of_the_conductivity": 10.8, "part_of_the_mean_Hall_coefficient_1e-10_m3_C": 2.23}, {"percent_of_the_conductivity": 18.7, "part_of_the_mean_Hall_coefficient_1e-10_m3_C": 3.93}, {"percent_of_the_conductivity": 65.4, "part_of_the_mean_Hall_coefficient_1e-10_m3_C": -0.444}, {"percent_of_the_conductivity": 5.1, "part_of_the_mean_Hall_coefficient_1e-10_m3_C": -3.72}]}, "magnetoresistance": {"about": "The rise of the resistivity in a field, in % and to no finer than 0.001, for equal paths. It depends only on the field times the path. A mean is over fields and currents along x, y and z. These values have no lab check.", "transverse_mean": {"r²SCAN": {"100 T nm": 2.9, "1000 T nm": 57.0}, "PBEsol": {"100 T nm": 3.5, "1000 T nm": 65.0}, "LAK": {"100 T nm": 2.5, "1000 T nm": 48.0}, "HSE06": {"100 T nm": 1.8, "1000 T nm": 36.0}, "r²SCAN with spin–orbit coupling": {"100 T nm": 2.6, "1000 T nm": 53.0}}, "longitudinal_mean": {"r²SCAN": {"100 T nm": 1.2, "1000 T nm": 20.0}, "PBEsol": {"100 T nm": 1.4, "1000 T nm": 22.0}, "LAK": {"100 T nm": 1.0, "1000 T nm": 19.0}, "HSE06": {"100 T nm": 0.78, "1000 T nm": 16.0}, "r²SCAN with spin–orbit coupling": {"100 T nm": 1.0, "1000 T nm": 20.0}}}, "Fermi_surface": {"r²SCAN": {"rho_lambda_1e-16_ohm_m2": 28.1, "mean_speed_1e5_m_s": 3.7, "ballistic_conductance_1e15_S_m2": {"(001)": 0.252, "(110)": 0.268, "(111)": 0.277}}, "PBEsol": {"rho_lambda_1e-16_ohm_m2": 26.7, "mean_speed_1e5_m_s": 3.74, "ballistic_conductance_1e15_S_m2": {"(001)": 0.266, "(110)": 0.281, "(111)": 0.291}}, "LAK": {"rho_lambda_1e-16_ohm_m2": 28.4, "mean_speed_1e5_m_s": 3.6, "ballistic_conductance_1e15_S_m2": {"(001)": 0.251, "(110)": 0.264, "(111)": 0.271}}, "HSE06": {"rho_lambda_1e-16_ohm_m2": 30.0, "mean_speed_1e5_m_s": 3.98, "ballistic_conductance_1e15_S_m2": {"(001)": 0.241, "(110)": 0.251, "(111)": 0.255}}, "r²SCAN with spin–orbit coupling": {"rho_lambda_1e-16_ohm_m2": 29.2, "mean_speed_1e5_m_s": 3.58, "ballistic_conductance_1e15_S_m2": {"(001)": 0.242, "(110)": 0.258, "(111)": 0.266}}}, "at_0_K": {"Hall_coefficient_1e-10_m3_C": {"r²SCAN": {"equal_mean_free_paths": 0.173, "equal_relaxation_times": 2.84}}, "largest_change_of_a_component_with_finer_meshes_and_sheets_in_r²SCAN": {"equal_mean_free_paths": {"1e-10_m3_C": 0.005, "percent_of_the_largest_component": 2.9}, "equal_relaxation_times": {"1e-10_m3_C": 0.007, "percent_of_the_largest_component": 0.2}}}, "copper_calculated_likewise": {"Hall_coefficient_at_295_K_1e-10_m3_C": {"with_the_phonons'_scattering": {"r²SCAN": -0.399, "PBEsol": -0.389, "RPBE": -0.477}, "equal_mean_free_paths": {"r²SCAN": -0.357, "PBEsol": -0.358, "LAK": -0.35, "HSE06": -0.375}, "equal_relaxation_times": {"r²SCAN": -0.452, "PBEsol": -0.453, "LAK": -0.444, "HSE06": -0.472}}, "transverse_magnetoresistance_at_100_T_nm_percent": {"r²SCAN": 0.027, "PBEsol": 0.027, "LAK": 0.027, "HSE06": 0.028}}, "structure_in_r²SCAN": {"conventional_cell": {"lengths_A": [8.0846, 8.0846, 8.0846], "angles_deg": [90.0, 90.0, 90.0]}, "primitive_vectors_A": [[-4.0423, 4.0423, 4.0423], [4.0423, -4.0423, 4.0423], [4.0423, 4.0423, -4.0423]], "fractional_sites": [["Mg", 0.5, 0.5, 0.5], ["Mg", 0.0, 0.0, 0.5], ["Mg", 0.0, 0.5, 0.0], ["Mg", 0.5, 0.0, 0.0], ["Rh", 0.0, 0.0, 0.0], ["Rh", 0.5, 0.75, 0.25], ["Rh", 0.5, 0.25, 0.75], ["Rh", 0.25, 0.5, 0.75], ["Rh", 0.75, 0.5, 0.25], ["Rh", 0.75, 0.25, 0.5], ["Rh", 0.25, 0.75, 0.5], ["As", 0.0, 0.3149, 0.3149], ["As", 0.0, 0.6851, 0.6851], ["As", 0.3149, 0.0, 0.3149], ["As", 0.6851, 0.0, 0.6851], ["As", 0.3149, 0.3149, 0.0], ["As", 0.6851, 0.6851, 0.0]]}, "notes_on_the_results": {"doubts": ["In HSE06 the program warned of a possible lower state, with a gap or unpaired spins, though true metals can get that warning too. None was searched for.", "In r²SCAN its bands' parts of the mean Hall coefficient for equal paths nearly cancel, so unequal scattering could change even its sign.", "In PBEsol the Hall tensor's terms change sharply with energy, which our row of energies may not resolve, so at 295 K it may be 10% off or more."]}, "run_times": ["r²SCAN relaxation of the crystal, with a search for lower electronic states, in our DFT code (17 atoms): 177 s on 32 vCPUs (Intel Xeon).", "r²SCAN Fermi sheets at 295 K, with their orbits in a magnetic field, in our DFT code, in which at least one calculation stopped for want of memory: 164 s on 16 vCPUs (Intel Xeon).", "r²SCAN Fermi sheets at 295 K, with their orbits in a magnetic field, in our DFT code (17 atoms): 43 s on 16 vCPUs (Intel Xeon).", "r²SCAN Fermi sheets at 0 K, with their orbits in a magnetic field, in our DFT code, 2 runs (17 atoms): 25 to 74 s each on 16 vCPUs (AMD EPYC, Intel Xeon).", "PBEsol Fermi sheets at 295 K, with their orbits in a magnetic field, in our DFT code, in which at least one calculation stopped for want of memory: 46 s on 16 vCPUs (AMD EPYC).", "PBEsol Fermi sheets at 295 K, with their orbits in a magnetic field, in our DFT code (17 atoms): 63 s on 16 vCPUs (Intel Xeon).", "LAK Fermi sheets at 295 K, with their orbits in a magnetic field, in our DFT code, in which at least one calculation stopped for want of memory: 153 s on 16 vCPUs (Intel Xeon).", "LAK Fermi sheets at 295 K, with their orbits in a magnetic field, in our DFT code (17 atoms): 24 s on 16 vCPUs (AMD EPYC).", "HSE06 Fermi sheets at 295 K, with their orbits in a magnetic field, in our DFT code, in which at least one calculation stopped for want of memory: 399 s on 16 vCPUs (Intel Xeon).", "HSE06 Fermi sheets at 295 K, with their orbits in a magnetic field, in our DFT code (17 atoms): 182 s on 16 vCPUs (Intel Xeon).", "r²SCAN with spin–orbit coupling Fermi sheets at 295 K, with their orbits in a magnetic field, in our DFT code, in which at least one calculation stopped for want of memory: 310 s on 16 vCPUs (Intel Xeon).", "r²SCAN with spin–orbit coupling Fermi sheets at 295 K, with their orbits in a magnetic field, in our DFT code (17 atoms): 67 s on 16 vCPUs (Intel Xeon).", "r²SCAN Fermi sheets at 295 K, for the sum over their triangles, in our DFT code (17 atoms): 260 s on 16 vCPUs (Intel Xeon).", "PBEsol Fermi sheets at 295 K, for the sum over their triangles, in our DFT code (17 atoms): 258 s on 16 vCPUs (Intel Xeon).", "LAK Fermi sheets at 295 K, for the sum over their triangles, in our DFT code (17 atoms): 110 s on 16 vCPUs (AMD EPYC).", "HSE06 Fermi sheets at 295 K, for the sum over their triangles, in our DFT code (17 atoms): 296 s on 16 vCPUs (AMD EPYC).", "r²SCAN with spin–orbit coupling Fermi sheets at 295 K, for the sum over their triangles, in our DFT code (17 atoms): 661 s on 16 vCPUs (Intel Xeon)."]}